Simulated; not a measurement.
{"formula": "AlN", "space_group": "P6_3mc", "property": "the electronic permittivity and Born charges in a chosen functional, on the same structure", "method": {"name": "the electrons' response, starting from the crystal as relaxed in r²SCAN", "program": "our DFT code", "settings": {"functional": "r2scan"}, "run_in": "r²SCAN", "as_run": ["Our DFT code calculated the response to a field by perturbation theory in r²SCAN, on the structure from r²SCAN."], "by_quantity": ["birefringence: r²SCAN, on the structure from r²SCAN, of the electrons alone, at long wavelengths; in size", "electronic permittivity: r²SCAN, on the structure from r²SCAN", "refractive index: r²SCAN, on the structure from r²SCAN, of the electrons alone, at long wavelengths"], "in_general": "Perturbation theory in the chosen functional, with no U, gives the electrons' response to a uniform field, with local fields and exchange and correlation. The structure and magnetic order stay the ground state's, so a difference between functionals is the electrons' alone. Against about 20 crystals' measurements, the mean permittivity in PBEsol was typically 10% high, in r²SCAN 4% high and in HSE06 2% off, more at narrow gaps. Our DFT code, or in a repeat VASP, gives the permittivity and the Born charges, and our own scripts impose the crystal's symmetry and the charges' sum rule, and take square roots for the indices."}, "notes": ["Our DFT code calculated the response to a field by perturbation theory in r²SCAN, on the structure from r²SCAN."], "values": {"electronic_permittivity_in_r²SCAN": 4.2, "refractive_index_in_r²SCAN": 2.05, "birefringence_in_r²SCAN": 0.047}, "structure": {"cell": {"a": 3.107, "c": 4.978}, "sites": [["Al", "2b", "1/3", "2/3", 0], ["N", "2b", "1/3", "2/3", 0.3816]], "relaxed_in": "r²SCAN", "starting_structure": "a measured one from the Crystallography Open Database"}, "notes_on_the_results": {"notes": ["Electronic permittivity ε∞, with the ions held: 4.14 in the plane of a and b and 4.33 along c, with a mean of 4.20. Well below the gap and above the vibrations, the mean gives a refractive index of 2.050, and the birefringence is 0.047, with the higher index for a field along c.", "Born charges in e, as means over directions: Al +2.58, N −2.58."]}, "run_times": {"this_calculation": ["Our DFT code, r²SCAN single point (4 atoms, 320 k-points): 1 s on 4 vCPUs (Intel Xeon).", "Our DFT code, r²SCAN DFPT permittivity and Born charges with their ground state (4 atoms, 320 k-points, 384-point k-mesh for the field's response in a reduced basis): 17 s on 4 vCPUs (Intel Xeon).", "Together these used 72 vCPU-seconds."]}}